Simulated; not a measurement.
{"formula": "Y3AlC3", "space_group": "Pmma", "property": "band gap", "method": {"name": "HSE06, without phonons or spin–orbit coupling", "program": "dft", "known_error": "In our tests HSE06 closed several narrow gaps, of up to 0.3 eV, and an optical one of 0.75 eV. A zero can also be false where the real crystal has a lower symmetry."}, "values": {"band_gap_eV": 0.0}, "structure": {"cell": {"a": 7.03, "b": 3.566, "c": 9.96}, "sites": [["Y", "2e", 0.25, 0, 0.0425], ["Y", "4j", 0.009, 0.5, 0.3013], ["Al", "2e", 0.25, 0, 0.4935], ["C", "2e", 0.25, 0, 0.2915], ["C", "4j", 0.0087, 0.5, 0.9343]], "relaxed_in": "r²SCAN+rVV10", "starting_structure": "a calculated one from the Materials Project"}, "ground_state": {"method": "r²SCAN+rVV10", "program": "dft", "energy_above_hull_meV_per_atom": 0, "band_gap_eV": 0.0, "magnetic_order": "none"}, "run_times": {"this_property": ["HSE06 single point with band energies (14 atoms, 72 k-points, bands at 7 k-points): 93 s on 16 vCPUs (AMD EPYC)."]}}